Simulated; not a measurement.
{"defect": "interstitial In", "place": "0.4 Å into the amorphous InGa₃Zn₂O₈ from interface 1, amorphous InGa₃Zn₂O₈ under amorphous HfO₂", "stack": "amorphous HfO₂ on amorphous InGa₃Zn₂O₈", "series": ["interstitial In in a stack of amorphous HfO₂ on amorphous InGa₃Zn₂O₈, by its depth at interface 1, amorphous InGa₃Zn₂O₈ under amorphous HfO₂"], "model": "The clean cell has 260 atoms and is 11.0 × 11.0 Å in the plane. It repeats 14 Å of amorphous InGa₃Zn₂O₈ and 12 Å of amorphous HfO₂, with no vacuum. The periodic stack has 14 Å of amorphous InGa₃Zn₂O₈ and 12 Å of amorphous HfO₂, with two abrupt interfaces and no hydrogen. Both glasses were melted and quenched together, with walls to keep their cations from mixing, on the learned potential NEP89, and then annealed on the learned potential PET-MAD, while a restraint kept the layers from polarising along the normal. This one was chosen from 8 that r²SCAN relaxed, by their energies, gaps, built-in fields and odd coordinations. It was quenched as InGaZnO₄, and Ga then replaced half of the In, evenly in depth and on the sites with fewer neighbours. r²SCAN aged it by keeping whichever of 601 local disturbances lowered it, and relaxed its atoms and its period at a fixed area. The glass rearranged on that replacement, with atoms moving by up to 2.3 Å, so a site may have other neighbours than in the InGaZnO₄ stack. It is one model of many possible local structures.", "method": "Plane-wave PAW DFT in our DFT code, with waves that fade out about a cutoff of 510 eV and end at 561, the one k-point (¼, ¼, ¼) and 0.01 eV of Gaussian smearing. The meta-GGA r²SCAN and the screened hybrid HSE06 each relaxed all the atoms, at a fixed lattice. The learned potential PET-MAD, which knows no charge, relaxed 76 starts near this site and proposed 14 forms. Rough neutral single points, and then the relaxed states' orbitals, suggested which charges could be stable with the Fermi level between about 0.0 and 4.4 eV on HSE06's scale below. No charge past ±4 was tried, nor past ±2 in a cell that differs from the clean one only by an O atom or an added H. r²SCAN relaxed the likeliest forms, and some that were built by rule, with the charge +3, +2, +1 or 0. In each charge that it held, it also relaxed any new form among the lowest two that another learned potential found from those forms and 32 or more distortions. That search had two rounds, whose starts and forms are counted together, repeats included. The second had more and other distortions, and handed up to twice as many forms to r²SCAN. HSE06 relaxed the lowest of them and further starts, with the charge +3, +2 or +1. Each charge's lowest state was then solved again, in every functional, with a free spin and a search for lower electronic states. A charge counts only if it stays at the defect. Its periodic images are removed by this study's own solution of Komsa and Pasquarello's model, with a Gaussian charge and a fitted dipole between layers of calculated permittivity, lined up at the far atoms. As a check, HSE06 relaxed each state again in a cell of twice the area, without that search. A layer's band edges are calculated apart, in the same functional on a k-mesh, and lined up by the potential at its inner atoms. They are the bulk material's, and lack a thin layer's confinement, though a monolayer's are those of the lone sheet. A crystal's have r²SCAN's shift from spin–orbit coupling, which nothing else has, and a glass's lie in the tails of its bands. No energy has vibrations or temperature.", "known_errors": "Against 10 measured levels of dangling bonds at Si and SiC under SiO₂, HSE06 was 0.58 eV off on average (28% of the gap). That failed our check, as it did no better between like cases than predicting no change. On Si its +1/0 levels were on average 0.31 eV too low (28%), and its 0/−1 levels 0.13 eV too high (12%). Against 46 measured levels of main-group defects in bulk crystals, placed in the middle of such stacks' channels, HSE06 gave a value for 43, and was 0.13 eV off on average (7% of the gap). That missed our marks, but beat predicting no change between like cases. Against 24 measured levels of transition metals placed likewise, HSE06 was 0.18 eV off on average (13% of the gap). That passed our check. Against 9 measured levels in insulators, which are less surely assigned, HSE06 gave a value for 7, and was 0.54 eV off on average (8% of the insulator's calculated gap), mostly too low. That missed our marks, but beat predicting no change between like cases. Against 36 measured valence offsets at insulators, HSE06 was 0.73 eV off on average (36% of their size), mostly too low. That missed our marks, but beat predicting no change between like cases. HSE06's isotropic hyperfine couplings were a median of 22% from 9 measured ones. That missed our marks, but beat predicting no change between like cases. A 4×4 k-mesh moved r²SCAN's formation energies of seven defects by up to 0.03 eV (about 1%) in a stack on Si that is 12 Å wide, and a Si vacancy's by 0.18 eV (about 5%) in one of 11 Å. The search for forms had one round unless the method says two, and it can miss a lower one, above all in a glass. After one round, a harder search put some charge over 0.1 eV lower in r²SCAN in 18 of 70 random defects, by 0.55 eV on average (19% of those formation energies) and up to 1.3. After two, a third round did so in 8 of 50 others, by 0.47 eV on average (23% of those formation energies) and up to 1.0. A state with fewer than two unpaired electrons had our DFT code's light search for lower electronic states, and its standard one lowered none of 180 such states. In 139 defects, VASP's r²SCAN levels on the same structures differed by 0.02 eV on average (0.8% of the first layer's HSE06 gap).", "notes": ["In charge +1 the atoms ended in different forms in HSE06 and r²SCAN, so part of their difference is one of structure.", "A cell of twice the area moves HSE06's energy of charge +3 by -0.17 eV, so the values aren't converged to better than that.", "In a cell of twice the area, charge +2 didn't stay at the defect or gave no result, so it may be bound only by the small cell.", "A level within about 1 eV of an edge of amorphous InGa₃Zn₂O₈ may be that of a carrier which the glass traps by itself, beside the defect.", "In HSE06 the valence band of amorphous HfO₂ reaches into the gap of amorphous InGa₃Zn₂O₈, to 0.55 eV, so a level or a Fermi level under that lies in that band.", "At a level outside the gap of amorphous InGa₃Zn₂O₈, one of the two charges would in time give its carrier to those bands. It stays at the defect here, since this thin cell's gap is wider or its own atoms hold it."], "conventions": "Edges, levels and orbitals count from each functional's own valence edge of amorphous InGa₃Zn₂O₈, where that layer comes nearest to the defect. A formation energy has the Fermi level there, and exchanges atoms with tetragonal In. A solid element has its r²SCAN structure, a dense k-mesh, and no spin unless it's Cr, Mn, Fe, Co or Ni. A hybrid's energy for a metal is a doubtful zero, as the program often warned there of an unstable state, and its search lowered Co and Ni by 0.1 to 0.3 eV an atom. Atoms keep their numbers in the clean stack. The near atoms' places count from the defect's centre, with z across the layers. Each is at its periodic image nearest that, so a bond may cross the cell's edge. An IAO charge is an atom's charge in our DFT code's intrinsic atomic orbitals. A distortion includes any shift of whole layers against each other, which so small a cell can exaggerate.", "band_edges_eV": {"HSE06": {"amorphous InGa₃Zn₂O₈": {"valence": 0.0, "conduction": 2.86}, "amorphous HfO₂": {"valence": 0.55, "conduction": 6.1}}, "HISS": {"amorphous InGa₃Zn₂O₈": {"valence": 0.0, "conduction": 3.81}, "amorphous HfO₂": {"valence": 0.58, "conduction": 6.94}}, "TASK": {"amorphous InGa₃Zn₂O₈": {"valence": 0.0, "conduction": 2.71}, "amorphous HfO₂": {"valence": 0.41, "conduction": 5.73}}, "r²SCAN": {"amorphous InGa₃Zn₂O₈": {"valence": 0.0, "conduction": 1.71}, "amorphous HfO₂": {"valence": 0.44, "conduction": 4.88}}}, "lowest held charges as the Fermi level rises through the gap of amorphous InGa₃Zn₂O₈": {"HSE06": ["+3"], "HISS": ["+3"], "TASK": ["+3"], "r²SCAN": ["+3"]}, "charge_transition_levels": [{"charges": "+3/+2", "eV": {"HSE06": 4.0, "HISS": 4.72, "TASK": 3.64}, "against amorphous InGa₃Zn₂O₈": {"over the conduction edge": ["HSE06", "HISS", "TASK"]}, "in_HSE06": {"both_charges_can_be_the_lowest": false, "note": "The two charges differ in their bonds, so the distortion and any relaxation energy include that rebonding, which may have a barrier.", "from the edges of amorphous InGa₃Zn₂O₈, eV": {"over_valence": 4.0, "under_conduction": -1.14}, "from the edges of amorphous HfO₂, eV": {"over_valence": 3.45, "under_conduction": 2.1}, "at the fixed atoms of charge +2": {"vertical_level_eV": 2.59}}}, {"charges": "+3/+1", "eV": {"HSE06": 3.55, "HISS": 4.19, "TASK": 3.11, "r²SCAN": 2.82}, "against amorphous InGa₃Zn₂O₈": {"over the conduction edge": ["HSE06", "HISS", "TASK", "r²SCAN"]}, "in_HSE06": {"both_charges_can_be_the_lowest": true, "mass_weighted_distortion_angstrom_root_u": 24.1, "note": "The two charges differ in their bonds, so the distortion and any relaxation energy include that rebonding, which may have a barrier.", "from the edges of amorphous InGa₃Zn₂O₈, eV": {"over_valence": 3.55, "under_conduction": -0.69}, "from the edges of amorphous HfO₂, eV": {"over_valence": 3.01, "under_conduction": 2.55}, "eV in a cell of twice the area": 3.65}}, {"charges": "+2/+1", "eV": {"HSE06": 3.1, "HISS": 3.67, "TASK": 2.57}, "against amorphous InGa₃Zn₂O₈": {"over the conduction edge": ["HSE06"], "in the gap": ["HISS", "TASK"]}, "in_HSE06": {"both_charges_can_be_the_lowest": false, "note": "The two charges differ in their bonds, so the distortion and any relaxation energy include that rebonding, which may have a barrier.", "from the edges of amorphous InGa₃Zn₂O₈, eV": {"over_valence": 3.1, "under_conduction": -0.24}, "from the edges of amorphous HfO₂, eV": {"over_valence": 2.56, "under_conduction": 3.0}, "at the fixed atoms of charge +1": {"vertical_level_eV": 1.68, "relaxation_energy_eV": 1.43}}}], "U = E(q+1) + E(q−1) − 2E(q), in eV, by q": {"+2": {"HSE06": -0.9, "HISS": -1.05, "TASK": -1.07}}, "charges_tried_and_not_held": {"r²SCAN": {"+2": "an electron lay in the stack's own empty states, wholly or in part", "0": "an electron lay in the stack's own empty states, wholly or in part"}}, "agreement_of_the_functionals": {"formation_energies_of_one_sign": "3 of 3"}, "run_times": ["r²SCAN relaxation in our DFT code (260 atoms): 227 s on 16 vCPUs (AMD EPYC).", "search of the defect's forms with the learned potential PET-MAD, 2 runs (261 atoms): 704 to 779 s each on 16 vCPUs (AMD EPYC).", "r²SCAN single point with a search for lower states in our DFT code (260 atoms): 201 s on 32 vCPUs (AMD EPYC).", "r²SCAN rough single points on the proposed forms in our DFT code, 3 runs (261 atoms): 176 to 364 s each on 16 vCPUs (Intel Xeon 6975P-C).", "r²SCAN relaxation in our DFT code, 15 runs (260 to 261 atoms): 15 to 50 s each on one H100.", "relaxations with a learned potential, and not DFT, 4 runs (261 atoms): 11 to 33 s each on one shared H100.", "r²SCAN single point with a search for lower states in our DFT code, 2 runs (261 atoms): 23 to 26 s each on one H100.", "HSE06 relaxation in our DFT code (260 atoms): 405 s on 32 vCPUs (AMD EPYC).", "HSE06 single point with a search for lower states in our DFT code (260 atoms): 1,134 s on 32 vCPUs (AMD EPYC).", "HSE06 relaxation in our DFT code, 8 runs (261 to 521 atoms): 27 to 261 s each on one H100.", "HSE06 single point with a search for lower states in our DFT code, 5 runs (261 atoms): 58 to 74 s each on one H100.", "HISS single point with a search for lower states in our DFT code, 3 runs (261 atoms): 75 to 108 s each on one H100.", "HISS single point with a search for lower states in our DFT code (260 atoms): 1,857 s on 32 vCPUs (Intel Xeon).", "TASK single point with a search for lower states in our DFT code, 3 runs (261 atoms): 19 to 29 s each on one H100.", "TASK single point with a search for lower states in our DFT code (260 atoms): 219 s on 32 vCPUs (AMD EPYC).", "HSE06 relaxation in our DFT code (520 atoms): 54 s on one H200."]}